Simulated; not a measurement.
{"subject": "Diffusion of one Ni adatom on Al(111) under 1.5% of biaxial compression", "series": ["Adatoms on Al(111) under 1.5% of biaxial compression, in which the adatom changes", "Ni adatoms on Al(111), under strain, in which the biaxial strain changes"], "substrate": "The cell has Al₆₄ and one adatom, in 11.11 × 11.11 Å at 60°, and is 22.4 Å high. It was cut from the fcc crystal (a = 3.990 Å in r²SCAN+rVV10), with close-packed rows along x, and its lowest 32 atoms are held. The clean slab was relaxed in each semilocal method, also from one random shake, which found nothing lower by over 0.02 eV. No other reconstruction was tried, whatever the real face does.", "method": {"r²SCAN+rVV10": "Plane-wave PAW in the DFT code, with a cutoff of 510 eV (the middle of a smooth one), 3 × 3 k-points centred on Γ, Gaussian smearing of 0.15 eV extrapolated to zero, and a dipole correction. Sites and saddles were run without spin, unless a test of each found a lower magnetic state. Each site and saddle is converged to 0.03 eV/Å on DFT's own forces, and each saddle's DFT curvature along its path is negative or nearly zero, unless a doubt says otherwise. Forces had an SCF tolerance of 1e-6 eV an atom, which is looser than the default. Each energy had the default, and the program's search for lower electronic states.", "PBEsol": "Converged in the same way at its own lattice constant (+0.6%), with a cutoff of 420 eV. Its points began at r²SCAN+rVV10's, and it had no search of its own for other sites or paths.", "RPBE": "Converged in the same way at its own lattice constant (+1.9%), with a cutoff of 420 eV. Its points began at r²SCAN+rVV10's, and it had no search of its own for other sites or paths.", "search": "The learned potential PET-OMat-S v1.0.0 and then PET-OMAD-S v1.0.0, corrected to this case's 25 r²SCAN+rVV10 points, proposed the structures. From 6 unlike places it found 3 sites and traced 4 paths between sites, and 6 exchanges with one surface atom, of which DFT followed the lowest if it came within about 0.6 eV of the hops. Every energy here is DFT's, but which sites a saddle joins, and the stability of each point in other directions, rest on that corrected potential.", "left_out": "The energies have no zero-point or thermal part, and no spin–orbit coupling. The cell is neutral, and the surface has no defects but those named."}, "known_errors": ["No measurement on a strained, capped, alloyed or partly covered metal was compared. Against 87 measured barriers on flat faces, mostly of metals, r²SCAN+rVV10's median error is 26% (0.08 eV), more often too high than too low, which misses our mark of 20%. Between cases that share an adatom or a substrate and differ by over 0.1 eV, it has the right order in 169 of 186 pairs, with a mean error of 47% of the mean difference. The measurements have errors too, and those of different laboratories sometimes differ severalfold. On the 67 that all three have, the median errors are 25% in r²SCAN+rVV10, 26% in PBEsol and 19% in RPBE.", "Against 26 measured adsorption energies of metal atoms, nearly all on metals, r²SCAN+rVV10's median error is 26% (0.53 eV; always guessing the measured median gives 15%), and it binds too strongly in 21. That misses our mark of 10%.", "A harder search from other starts, begun on another potential, was made for 24 random cases of this sort. It changed none of 31 barriers by over 0.03 eV, and 2 more had a value in only one of the searches. Rearranged structures are only met by chance, and it met one over 0.1 eV below the usual search's lowest in 1 of those cases. In one its lowest site was 1.6 eV (20%) higher.", "In 15 random cases on flat metals, two more layers with a finer k-mesh and more vacuum changed barriers by a mean of 0.01 eV (2% of their mean size) and at most 0.03 eV, and adsorption energies by a mean of 0.04 eV (1% or less of their mean size) and at most 0.14 eV. In 1 case the larger cell gave no barrier. In one more the two cells' lowest sites were unlike structures, 2.8 eV apart.", "In 11 random cases on flat metals, a wider cell changed barriers by a mean of 0.01 eV (3% of their mean size) and at most 0.07 eV, and adsorption energies by a mean of 0.04 eV (1% of their mean size) and at most 0.11 eV. In one more the two cells' lowest sites were unlike structures, 1.1 eV apart."], "meanings": "An adsorption energy is from the clean slab and the free atom, and is negative where the atom binds. A barrier for hopping is the highest saddle on the lowest route that was found from the adatom's lowest site to a copy of it, less that site's energy. A structure counts as rearranged, and not as a site, if an atom of the slab has left its place, or if the adatom lies over 2 Å below where it would touch the slab from above (by covalent radii). In an exchange the adatom takes a surface atom's place, and that atom becomes the adatom. Its barrier also counts from the lowest site.", "energies_eV": {"barrier for hopping, in the easiest direction": {"r²SCAN+rVV10": 0.049, "PBEsol": 0.083, "RPBE": 0.051}, "barrier for exchange with a surface atom": {"r²SCAN+rVV10": 0.563, "PBEsol": 0.492, "RPBE": 0.456}, "adsorption energy": {"r²SCAN+rVV10": -3.806, "PBEsol": -4.629, "RPBE": -3.606}, "energy after an exchange, from the adatom's lowest site": {"r²SCAN+rVV10": -1.144}}, "agreement_between_methods": ["The barrier for hopping spans 0.034 eV among these 3 methods, or 56% of their mean size.", "The adsorption energy spans 1.023 eV among these 3 methods, or 25% of their mean size.", "Of the easiest hop and exchange, the easiest hop is lower in r²SCAN+rVV10, PBEsol and RPBE.", "They agree on the sign of each energy that more than one of them gives."], "rates_per_second": {"about": "At 25, 100, 250 and 400 °C, for crossing one copy of that saddle from the site that its barrier counts from, by transition-state theory with no tunnelling or recrossing. Every method takes r²SCAN+rVV10's prefactors, which treat the adatom alone, on a held slab, as a quantum harmonic oscillator. The prefactors haven't been checked against measurements, and an error of 0.1 eV in a barrier changes a rate 49-fold at 25 °C and 5.6-fold at 400 °C.", "hopping, in the easiest direction": {"prefactor": "2.9e12, 2.9e12, 2.9e12, 2.9e12 (from vibrations of 2.5, 5.8 and 6.3 THz at the site, and 5.1 and 6.4 THz across the saddle)", "note": "The barrier is under 3 kT from 25 °C in r²SCAN+rVV10 and RPBE, and from 100 °C in PBEsol. The motion is then no longer by separate hops, and the rate is only a scale.", "r²SCAN+rVV10": "4.3e11, 6.3e11, 9.7e11, 1.2e12", "PBEsol": "1.1e11, 2.2e11, 4.5e11, 6.8e11", "RPBE": "4.0e11, 5.9e11, 9.2e11, 1.2e12", "fastest_over_slowest": "3.8, 2.9, 2.1, 1.8"}, "exchange with a surface atom": {"prefactor": "2.9e12, 2.9e12, 2.9e12, 2.9e12 (assumed to be that for hopping in the easiest direction, so these rates may be tenfold off or more)", "r²SCAN+rVV10": "8.8e2, 7.2e4, 1.1e7, 1.7e8", "PBEsol": "1.4e4, 6.5e5, 5.2e7, 5.9e8", "RPBE": "5.7e4, 2.0e6, 1.2e8, 1.1e9", "fastest_over_slowest": "64, 28, 11, 6.3"}}, "routes_in_r²SCAN+rVV10": {"barrier for hopping, in the easiest direction": "Routes of this height span the whole plane. On the corrected potential one of them has 4 moves, of 0.9, 0.9, 0.8 and 0.7 Å, and advances by (-1.4, -2.4) Å.", "barrier for exchange with a surface atom": "On the corrected potential the Al atom that is pushed out ends 1.6 Å from where the adatom was."}, "sites_and_saddles_in_r²SCAN+rVV10": {"lowest site": {"place": "a bridge", "nearest_neighbours_A": "2 Al at 2.22, 1 Al at 2.50, 1 Al at 2.55", "height_over_the_clean_slab's_outermost_atom_A": 1.4, "most_displaced_atom_of_the_slab": "Al, by 0.31 Å", "adatom's_Hirshfeld_moment_muB": 0.0, "change_in_the_work_function_eV": -0.06, "atoms_around_the_adatom_A": "Ni 0.00 0.00 0.00; Al -0.85 1.37 -1.52; Al 0.76 -1.42 -1.52; Al 1.90 1.10 -1.18; Al -1.98 -1.14 -1.15; Al 0.65 0.37 -3.74; Al 0.65 3.66 -1.41; Al 3.49 -1.27 -1.41; Al -3.57 1.20 -1.41; Al -0.74 -3.70 -1.41"}, "saddle of the hop": {"energy_over_the_lowest_site_eV": 0.049, "place": "0.3 Å from an fcc hollow (above no atom of the second layer)", "nearest_neighbours_A": "2 Al at 2.24, 1 Al at 2.34", "height_over_the_clean_slab's_outermost_atom_A": 1.5, "most_displaced_atom_of_the_slab": "Al, by 0.16 Å", "adatom's_Hirshfeld_moment_muB": 0.0, "change_in_the_work_function_eV": -0.11, "adatom's_rough_share_of_the_motion_along_the_path": 0.59, "atoms_around_the_adatom_A": "Ni 0.00 0.00 0.00; Al 1.19 -1.08 -1.56; Al -0.34 1.57 -1.56; Al -1.66 -0.96 -1.35; Al 2.41 1.39 -1.39; Al -3.10 1.46 -1.51; Al -0.29 -3.41 -1.51; Al 1.10 0.64 -3.83"}, "saddle of the exchange": {"energy_over_the_lowest_site_eV": 0.563, "nearest_neighbours_A": "1 Al at 2.20, 1 Al at 2.22, 1 Al at 2.33, 1 Al at 2.54", "height_over_the_clean_slab's_outermost_atom_A": 1.23, "most_displaced_atom_of_the_slab": "Al, by 1.51 Å, with its neighbours 1 Ni at 2.20, 1 Al at 2.54 Å", "adatom's_Hirshfeld_moment_muB": 0.0, "change_in_the_work_function_eV": 0.03, "adatom's_rough_share_of_the_motion_along_the_path": 0.38, "atoms_around_the_adatom_A": "Ni 0.00 0.00 0.00; Al 0.55 -2.13 0.04; Al -1.13 1.31 -1.38; Al 1.70 1.08 -1.16; Al -1.98 -1.24 -0.99; Al 3.06 -1.39 -1.17; Al 0.35 0.25 -3.56; Al 0.38 3.59 -1.24; Al -3.83 1.04 -1.25; Al -1.01 -3.87 -1.26"}, "end of the exchange": {"energy_over_the_lowest_site_eV": -1.144, "nearest_neighbours_A": "1 Al at 2.32, 2 Al at 2.35, 2 Al at 2.37, 1 Al at 2.59, 2 Al at 2.63", "height_over_the_clean_slab's_outermost_atom_A": -0.57, "most_displaced_atom_of_the_slab": "Al, by 1.46 Å, with its neighbours 1 Ni at 2.32, 2 Al at 2.61 Å", "place": "in the place of the atom that it pushed out", "adatom's_Hirshfeld_moment_muB": 0.0, "change_in_the_work_function_eV": -0.04, "atoms_around_the_adatom_A": "Ni 0.00 0.00 0.00; Al 1.25 -0.72 1.82; Al -2.26 -0.32 0.56; Al -0.85 2.12 0.56; Al 0.61 1.30 -1.88; Al -0.83 -1.18 -1.88; Al 1.89 -1.09 -1.39; Al -0.57 -2.51 0.53; Al 1.89 1.74 0.53; Al -2.17 1.25 -1.77; Al 2.20 -2.90 0.73; Al 3.61 -0.46 0.73; Al 3.40 1.22 -1.77; Al 0.64 -3.56 -1.77; Al -0.80 3.68 -1.79; Al -3.59 -1.15 -1.79; Al -0.79 0.45 -4.09"}, "other site 1": {"energy_over_the_lowest_site_eV": 0.026, "place": "an hcp hollow (above an atom of the second layer)", "nearest_neighbours_A": "3 Al at 2.26", "height_over_the_clean_slab's_outermost_atom_A": 1.47, "most_displaced_atom_of_the_slab": "Al, by 0.09 Å", "adatom's_Hirshfeld_moment_muB": 0.0, "change_in_the_work_function_eV": -0.1, "atoms_around_the_adatom_A": "Ni 0.00 0.00 0.00; Al -1.47 0.85 -1.49; Al 1.47 0.84 -1.49; Al 0.00 -1.70 -1.49; Al 0.00 3.22 -1.45; Al -2.79 -1.61 -1.45; Al 2.79 -1.61 -1.45; Al 0.00 0.00 -3.82"}, "other site 2": {"energy_over_the_lowest_site_eV": 0.034, "place": "an fcc hollow (above no atom of the second layer)", "nearest_neighbours_A": "3 Al at 2.27", "height_over_the_clean_slab's_outermost_atom_A": 1.54, "most_displaced_atom_of_the_slab": "Al, by 0.08 Å", "adatom's_Hirshfeld_moment_muB": 0.0, "change_in_the_work_function_eV": -0.13, "atoms_around_the_adatom_A": "Ni 0.00 0.00 0.00; Al 0.00 1.68 -1.53; Al -1.45 -0.84 -1.53; Al 1.46 -0.84 -1.53; Al 2.78 1.61 -1.53; Al -2.79 1.61 -1.53; Al 0.00 -3.22 -1.53; Al 1.39 0.80 -3.86; Al -1.39 0.80 -3.86; Al 0.00 -1.61 -3.86"}}, "clean_surface": {"work_function_eV": {"r²SCAN+rVV10": 4.22, "PBEsol": 4.18, "RPBE": 4.03}}, "free_atom": {"moment_muB": {"r²SCAN+rVV10": 2.0, "PBEsol": 2.0, "RPBE": 2.0}}, "run_times": ["r²SCAN+rVV10 relaxation of a bulk metal in the DFT code (1 atoms): 7 s on 8 vCPUs (AMD EPYC).", "r²SCAN+rVV10 relaxation of a clean slab (64 atoms): 66 s on 16 vCPUs (AMD EPYC).", "search for sites and paths on the learned potential PET-OMat-S v1.0.0 (65 atoms): 121 s on 8 vCPUs (Intel Xeon).", "r²SCAN+rVV10 single points that steer the search in the DFT code, 5 runs (65 atoms): 10 to 12 s each on one H100.", "search for sites and paths on the learned potential PET-OMAD-S v1.0.0, corrected to the DFT points so far, 5 runs (65 atoms): 157 to 273 s each on 8 vCPUs (AMD EPYC, Intel Xeon).", "r²SCAN+rVV10 points that settle a minimum, and its search for lower states, in the DFT code, 5 runs (65 atoms): 26 to 36 s each on one H100.", "r²SCAN+rVV10 points that settle a saddle, and its search for lower states, in the DFT code, 3 runs (65 atoms): 28 to 44 s each on one H100.", "r²SCAN+rVV10 single point of a clean slab, with the search for lower states, in the DFT code (64 atoms): 14 s on one H100.", "r²SCAN+rVV10 states of a free atom in the DFT code (1 atoms): 150 s on 8 vCPUs (AMD EPYC).", "r²SCAN+rVV10 single points for the adatom's vibrations in the DFT code, 2 runs (65 atoms): 16 s each on one H100.", "PBEsol relaxation of a bulk metal in the DFT code (1 atoms): 5 s on 8 vCPUs (AMD EPYC).", "PBEsol relaxation of a clean slab, 2 runs (64 atoms): 21 to 75 s each on 16 vCPUs (AMD EPYC 9755, Intel Xeon).", "PBEsol single point of a clean slab, with the search for lower states, in the DFT code (64 atoms): 82 s on 16 vCPUs (AMD EPYC 9755).", "PBEsol states of a free atom in the DFT code (1 atoms): 58 s on 8 vCPUs (AMD EPYC).", "PBEsol points that settle a minimum, and its search for lower states, in the DFT code, 3 runs (65 atoms): 18 to 23 s each on one H100.", "PBEsol points that settle a saddle, and its search for lower states, in the DFT code, 3 runs (65 atoms): 22 to 31 s each on one H100.", "RPBE relaxation of a bulk metal in the DFT code (1 atoms): 6 s on 8 vCPUs (AMD EPYC).", "RPBE relaxation of a clean slab, 2 runs (64 atoms): 14 to 60 s each on 16 vCPUs (AMD EPYC, AMD EPYC 9755).", "RPBE single point of a clean slab, with the search for lower states, in the DFT code (64 atoms): 136 s on 16 vCPUs (AMD EPYC 9755).", "RPBE states of a free atom in the DFT code (1 atoms): 18 s on 8 vCPUs (AMD EPYC).", "RPBE points that settle a minimum, and its search for lower states, in the DFT code, 3 runs (65 atoms): 17 to 21 s each on one H100.", "RPBE points that settle a saddle, and its search for lower states, in the DFT code, 3 runs (65 atoms): 20 s each on one H100."]}